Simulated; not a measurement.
{"formula": "HgTi2Se4", "space_group": "C2/m", "property": "relaxed structure and formation energy", "method": {"name": "r²SCAN+rVV10", "program": "our DFT code"}, "notes": ["A learned potential took the relaxation's first steps, and DFT finished it. No distortion of lower symmetry was looked for, except any that an order of spins or orbitals brings, so the crystal may be unstable against one.", "The values with spin–orbit coupling rest on a further run, with no atom moved. All the others leave it out. In our tests on six compounds, our DFT code and VASP differed by 0.01 eV per atom on average in the coupling's effect on the formation energy.", "The hull is built from a list of measured and predicted phases of these elements, in the same method. Most of those were relaxed by a learned potential and then loosely by DFT, which in a few left the potential's cell as it was.", "In our tests the cohesive energies of 22 transition metals missed by 0.4 eV per atom on average, and a compound carries its elements' errors in proportion.", "The states at the Fermi level are averaged over about 0.1 eV.", "A label such as Se1 counts that element's sites, in the structure's order.", "Our list of phases has no other structure of this formula, so none was compared."], "structure": {"cell": {"a": 18.531, "b": 3.527, "c": 6.135, "beta": 107.92}, "sites": [["Hg", "2a", 0, 0, 0], ["Ti", "4i", 0.2509, 0, 0.251], ["Se", "4i", 0.1629, 0, 0.837], ["Se", "4i", 0.3363, 0, 0.664]], "relaxed_in": "r²SCAN+rVV10", "before_relaxation": {"source": "a calculated one from the Alexandria database", "space_group": "C2/m", "cell": {"a": 19.916, "b": 3.535, "c": 6.123, "beta": 105.79}, "sites": [["Hg", "2a", 0, 0, 0], ["Ti", "4i", 0.2503, 0, 0.2502], ["Se", "4i", 0.1688, 0, 0.8456], ["Se", "4i", 0.3309, 0, 0.6554]]}}, "values": {"formation_energy_eV_per_atom": -1.042, "energy_above_hull_meV_per_atom": 76, "cohesive_energy_eV_per_atom": 4.1, "band_gap_eV": 0.0, "states_at_fermi_level_per_eV_per_atom": 0.17, "unenhanced_sommerfeld_coefficient_mJ_per_K2_per_mol_of_atoms": 0.41, "density_g_per_cm3": 5.33, "volume_Å3_per_atom": 27.25, "magnetic_order": "none", "formation_energy_with_spin_orbit_eV_per_atom": -1.03, "band_gap_with_spin_orbit_eV": 0.0, "states_at_fermi_level_with_spin_orbit_per_eV_per_atom": 0.18, "dimensions_of_bonding": 3, "is_polar": false, "nearest_neighbours_Å": {"Ti–Se": 2.54, "Hg–Se": 3.46}, "neighbours": {"Hg": "6 Se (2 at 3.46 and 4 at 3.57 Å) and 2 Hg at 3.53 Å", "Ti": "6 Se (1 at 2.54, 4 at 2.55 and 1 at 2.56 Å) [TiSe₆ octahedron]", "Se1": "3 Ti (2 at 2.55 and 1 at 2.56 Å) and 1 Hg at 3.46 Å", "Se2": "3 Ti (1 at 2.54 and 2 at 2.55 Å) and 2 Hg at 3.57 Å"}, "shortest_distances_of_other_pairs_Å": {"Ti–Ti": 3.53}, "lowest_mixture_of_other_formulas": [{"formula": "TiSe2", "space_group": "P-3m1", "share_of_atoms": 0.857, "formation_energy_eV_per_atom": -1.304, "structure_is_from": "the Materials Project"}, {"formula": "Hg", "share_of_atoms": 0.143}], "energy_above_that_mixture_meV_per_atom": 76}, "notes_on_the_results": {"notes": ["Through its 6 Se, Hg shares faces with 2 Ti, edges with 2 Hg, and corners with 12 Ti. Through its 6 Se, Ti shares a face with 1 Hg, edges with 6 Ti, and corners with 6 Hg.", "The crystal's strongest bonds, judged by their lengths, formed layers before its relaxation, and now form a three-dimensional network. A bond that joins them, Hg–Se, has shortened from 3.73 to 3.46 Å.", "The formation energy is relative to solid Hg, ω-Ti (lower in r²SCAN+rVV10 than its usual form) and trigonal Se.", "The relaxed crystal is itself among the listed phases, one from Alexandria.", "No lower state came from starting with parallel spins.", "It has no gap, as the valence and conduction bands overlap, by at least 0.27 eV.", "With spin–orbit coupling it has no gap, as the valence and conduction bands overlap by at least 0.22 eV. Without it there is none, as they overlap by at least 0.27 eV. The two overlaps come from different k-points, so a change in them needn't all be the coupling's."], "on_the_method": {"known_error": "On compounds with a large volume per atom in our tests, it missed measured formation enthalpies by 0.06 eV per atom and volumes by 1.7% on average. Its competing phases and elements may have used any of our builds. Put on one zero, their energies agreed within 0.13 meV per atom in nine of ten, but about one magnetic run in fifty ended in another state."}}, "run_times": {"relaxation_and_ground_state": ["The learned potential PET-MAD, first guess at the structure, which DFT may not use (7 atoms): 16 s on 4 vCPUs (Intel Xeon).", "Our DFT code, r²SCAN+rVV10 single point, 2 runs (7 atoms): 7 s (160 k-points, light settings) and 12 s (60 k-points, spin-polarised) on 4 vCPUs.", "Our DFT code, r²SCAN+rVV10 single point, 2 runs (7 atoms, 160 k-points, spin-polarised, light settings): 8 to 12 s each on 16 vCPUs (Intel Xeon).", "Our DFT code, r²SCAN+rVV10 relaxation, 2 runs (7 atoms): 24 s (192 k-points, 6 steps) and 30 s (480 k-points, 4 steps) on 16 vCPUs (Intel Xeon).", "Our DFT code, r²SCAN+rVV10 single point with band energies, 3 runs (7 atoms, 225 k-points): from 5 s (bands at 38 k-points) to 18 s (bands at 1,117 k-points) on 16 vCPUs, summing to 37 s.", "Our DFT code, r²SCAN+rVV10 single point with density of states (7 atoms, 135 k-points, 1,080-point k-mesh for the density of states): 10 s on 16 vCPUs (Intel Xeon).", "Our DFT code, r²SCAN+rVV10+SOC single point with density of states (7 atoms, 135 k-points, 1,080-point k-mesh for the density of states): 55 s on 16 vCPUs (Intel Xeon).", "Our DFT code, r²SCAN+rVV10+SOC single point with band energies (7 atoms, 135 k-points, bands at 12 k-points): 14 s on 16 vCPUs (Intel Xeon).", "Together these used 53 vCPU-minutes."]}}